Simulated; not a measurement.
{"formula": "Ni2TiIn", "space_group": "Fm-3m", "property": "relaxed structure and ground state", "method": {"name": "BEEF-vdW", "program": "VASP 6.6.1", "in_general": "The crystal is relaxed with density functional theory in VASP, a plane-wave PAW code, using BEEF-vdW, a nonlocal van der Waals functional that was trained on molecules, solids and surfaces, with spin. DFT starts from a learned potential's guess (PET-MAD or PET-OMat) where that lies near the starting structure, and from the starting structure too where the guess goes far. A few collinear magnetic orders are tried wherever a moment survives, and the relaxation keeps the starting symmetry unless such an order lowers it. All this is at 0 K, for perfectly ordered crystals, without zero-point energy, spin–orbit coupling or a Hubbard U. VASP gives the energies, forces and stresses, and our own optimiser moves the atoms and the cell, with the stress corrected for the finite cutoff."}, "structure": {"cell": {"a": 6.155}, "sites": [["Ni", "8c", 0.25, 0.25, 0.25], ["Ti", "4a", 0, 0, 0], ["In", "4b", 0.5, 0.5, 0.5]], "relaxed_in": "BEEF-vdW", "starting_structure": "a calculated one from the Materials Project", "before_relaxation": {"space_group": "Fm-3m", "cell": {"a": 6.126}, "sites": [["Ni", "8c", 0.25, 0.25, 0.25], ["Ti", "4a", 0, 0, 0], ["In", "4b", 0.5, 0.5, 0.5]]}}, "values": {"volume_Å3_per_atom": 14.57, "density_g_per_cm3": 7.98, "formation_energy_eV_per_atom": -0.329, "band_gap_eV": 0.0, "magnetic_order": "none"}, "notes_on_the_results": {"notes": ["Relaxed Ni₂TiIn: space group Fm-3m, 4 atoms in the primitive cell, 14.57 Å³ per atom, 7.98 g/cm³", "Neighbours: Ni has 4 Ti at 2.67 Å, 4 In at 2.67 Å and 6 Ni at 3.08 Å. Ti has 8 Ni at 2.67 Å and 6 In at 3.08 Å. In has 8 Ni at 2.67 Å and 6 Ti at 3.08 Å.", "Formation energy: −0.329 eV per atom, from ferromagnetic fcc Ni (space group Fm-3m), hcp Ti (space group P6_3/mmc) and tetragonal In (space group I4/mmm).", "Magnetism: no moments. No lower state came from starting with parallel or opposed spins.", "Band gap (BEEF-vdW): none, so it is a metal. The density of states at the Fermi level, averaged over about 0.1 eV, is 0.98 per eV per atom."]}, "run_times": {"this_calculation": ["VASP, BEEF-vdW single point, 9 runs (light settings): from 17 s (4 atoms, 432 k-points) to 2.5 min (8 atoms, 256 k-points, spin-polarised) on 16 vCPUs (Intel Xeon), summing to 10 min.", "The learned potential PET-OMat, finite-difference Hessian to precondition DFT's relaxation, 2 runs (4 atoms): 9 s each on 4 vCPUs (Intel Xeon).", "VASP, BEEF-vdW relaxation, 2 runs (4 atoms, 3 steps): 97 s (7×7×7 k-mesh) and 2.8 min (12×12×12 k-mesh) on 16 vCPUs (Intel Xeon).", "VASP, BEEF-vdW single point with band energies (4 atoms, 9×9×9 k-mesh, bands at 72 k-points): 2.0 min on 16 vCPUs (AMD EPYC).", "Together these used 4.5 vCPU-hours."]}}